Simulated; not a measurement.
{"formula": "Ca3PbS4", "space_group": "Pmmm", "property": "Bader charges", "method": {"name": "r²SCAN, with Bader's analysis of the density", "program": "our DFT code", "known_error": "In our tests on over 100 crystals, our DFT code's and VASP's mean charges of an element differed by 0.01 e in the median, and by about 0.3 e at most, in perchlorates, where our DFT code's match a calculation with all the electrons."}, "notes": ["Sites are numbered by element in the order of the structure's list, and are given only where an element's atoms differ by 0.05 e or more.", "A Bader charge is not an oxidation state: in a salt it's usually smaller, and in an alloy it also counts how the atoms share the space.", "Our own script averages the atoms' charges, and gives any maximum of the density on a bond between two like atoms of a non-metal or metalloid to those atoms.", "The values leave out spin–orbit coupling.", "The remaining notes are on the crystal's structure and ground state.", "The gap in r²SCAN is typically 20 to 30% too narrow, by our tests.", "With spin–orbit coupling a gap in r²SCAN is usually too narrow, so it needn't be nearer the real one than the gap without."], "structure": {"cell": {"a": 4.074, "b": 5.782, "c": 8.195}, "sites": [["Ca", "1a", 0, 0, 0], ["Ca", "2t", 0.5, 0.5, 0.2471], ["Pb", "1c", 0, 0, 0.5], ["S", "1e", 0, 0.5, 0], ["S", "1g", 0, 0.5, 0.5], ["S", "2s", 0.5, 0, 0.238]], "relaxed_in": "r²SCAN", "starting_structure": "a calculated one, made by putting other elements into a structure from the Materials Project or the Crystallography Open Database and relaxing it with the learned potential PET-OMat"}, "values": {"mean_charges_e": {"Ca": 1.53, "Pb": 1.05, "S": -1.41}, "charges_of_unlike_sites_e": {"S1": -1.53, "S2": -1.36, "S3": -1.37}, "mean_basin_volumes_Å3": {"Ca": 13.6, "Pb": 23.5, "S": 32.2}}, "ground_state": {"method": "r²SCAN", "program": "our DFT code", "energy_above_hull_meV_per_atom": 17, "magnetic_order": "none"}, "run_times": {"this_property": ["Our DFT code, r²SCAN single point with Bader charges (8 atoms, 210 k-points): 9 s on 4 vCPUs (Intel Xeon)."]}}